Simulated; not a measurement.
{"formula": "MgTi4(PO4)6", "space_group": "R-3", "property": "Bader charges", "method": {"name": "r²SCAN, with Bader's analysis of the density", "program": "our DFT code", "known_error": "In our tests on over 100 crystals, our DFT code's and VASP's mean charges of an element differed by 0.01 e in the median, and by about 0.3 e at most, in perchlorates, where our DFT code's match a calculation with all the electrons."}, "notes": ["Sites are numbered by element in the order of the structure's list, and are given only where an element's atoms differ by 0.05 e or more.", "A Bader charge is not an oxidation state: in a salt it's usually smaller, and in an alloy it also counts how the atoms share the space.", "Our own script averages the atoms' charges, and gives any maximum of the density on a bond between two like atoms of a non-metal or metalloid to those atoms.", "The remaining notes are on the crystal's structure and ground state.", "In a wide-gap oxide of Ti, V, Nb, Ta, Mo or W, the gap in r²SCAN is typically 0 to 15% below the measured edge of absorption, by our tests."], "values": {"mean_charges_e": {"Mg": 1.8, "Ti": 2.46, "P": 3.91, "O": -1.46}, "charges_of_unlike_sites_e": {"O1": -1.41, "O2": -1.48, "O3": -1.43, "O4": -1.53}, "mean_basin_volumes_Å3": {"Mg": 5.3, "Ti": 6.8, "P": 2.8, "O": 15.8}}, "structure": {"cell": {"a": 8.577, "c": 20.561}, "sites": [["Mg", "3a", 0, 0, 0], ["Ti", "6c", 0, 0, 0.146], ["Ti", "6c", 0, 0, 0.3687], ["P", "18f", 0.008, 0.2925, 0.7461], ["O", "18f", 0.0124, 0.1922, 0.8081], ["O", "18f", 0.0091, 0.1904, 0.6865], ["O", "18f", 0.0218, 0.1964, 0.4191], ["O", "18f", 0.0276, 0.8433, 0.9241]], "relaxed_in": "r²SCAN", "starting_structure": "a calculated one from the Materials Project"}, "ground_state": {"method": "r²SCAN", "program": "our DFT code", "energy_above_hull_meV_per_atom": 0, "magnetic_order": "none"}, "run_times": {"this_property": ["Our DFT code, r²SCAN single point with Bader charges (35 atoms, 98 k-points): 24 s on 16 vCPUs (AMD EPYC)."]}}